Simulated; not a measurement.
{"reaction": "HfCl3(OEt) → HfHCl3 + MeCHO", "what": "β-Hydride elimination from OEt in trichloro(ethoxo)hafnium, in the gas", "ligands": {"OEt": "ethoxo"}, "about": "Each species is calculated as one uncharged molecule in vacuum, in its lowest form found, whatever its form in a real solid, liquid or vapour. Molecules are chosen to fill series, and some have never been made.", "series": ["β-Hydride elimination from OEt in MCl3(OEt), in the gas", "β-Hydride elimination from X in HfCl3X, in the gas", "β-Hydride elimination from OEt in Hf(OEt)Z3, in the gas"], "method": {"program": "The DFT code, in Gaussian basis sets, with all electrons and scalar relativity (X2C).", "structures": "Shapes, conformers and spins were searched with the learned potential OrbMol-v2. The lowest few of each spin were then relaxed in PBE0-D3(BJ), which also gave the harmonic vibrations. That used x2c-TZVPPall on C and H, and the energies' basis on other atoms.", "energies": "Single points on those structures, each with a search for lower electronic states, in x2c-TZVPPall (quadruple zeta from K on) with added diffuse functions, and with no counterpoise correction. Open shells are unrestricted, and so is a singlet where that lowers it. Each species has the spin that is lowest in ωB97M-V, which is the main method. ωB97M(2) is a double hybrid.", "CCSD(T)": "On restricted Hartree–Fock orbitals, in x2c-TZVPPall, plus MP2's change on going to x2c-QZVPPall with added diffuse functions. Hf to Hg instead have cc-pwCVTZ-PP and cc-pwCVQZ-PP, with core potentials. The valence is correlated, with any shells just under it, and the rest is frozen. It isn't extrapolated to a complete basis.", "thermal_terms": "An ideal gas at 1 bar, of rigid rotors with PBE0-D3(BJ)'s unscaled harmonic vibrations. The entropy of modes under about 100 cm⁻¹ is damped by Grimme's formula. Only one conformer counts, so entropies and free energies of floppy molecules are rough. All the methods share these terms, and the spin–orbit shift.", "charges_and_bond_orders": "Intrinsic charges and spin populations come from the DFT code's own form of intrinsic atomic orbitals, and bond orders are Wiberg–Mayer indices in similar orbitals.", "spin_orbit_coupling": "Its shift is that of self-consistent two-component PBE0, in a triple-zeta basis with spin–orbit core potentials on heavy atoms. A light degenerate radical has its first-order lowering instead, and a free F, Cl or Br atom has its hydride's shift plus that lowering (an atom's from the DFT code's built-in PBE atom)."}, "check_against_measurements": "This kind of step is unchecked, as the check had no such case. On 16 measured enthalpies of reductive elimination (of H2, CH4, SiH4 or a halogen, mostly from groups 13 and 14), ωB97M-V is off by a mean of 11 kJ/mol (3.7%), and passes the marks that were set beforehand.", "check_of_the_search": "Of 139 random reactions that were searched again, with 2.5 times the effort and other random starts, 0 of 263 species and 2 of 32 saddles came out over 4 kJ/mol lower. The largest fall in a barrier was 41 kJ/mol (13%). The reaction enthalpies moved by a mean of 0.1 kJ/mol (0.04%). That leaves out 1 whose repeat hadn't ended.", "products_less_reactants": {"enthalpy_at_298_K_kJ_per_mol": {"ωB97M-V": 262.8, "PBE0-D3(BJ)": 270.6, "r²SCAN-D4": 271.4, "ωB97M(2)": 270.3, "CCSD(T)": 277.5}, "agreement": "The 5 values agree on its sign. They span 15 kJ/mol, or 6% of ωB97M-V's.", "its_parts_kJ_per_mol": {"ωB97M-V electronic energy": 284.9, "spin–orbit shift": -0.4, "PBE0-D3(BJ) zero-point energy": -22.3, "heating to 298 K": 0.6}, "PBE0-D3(BJ)_entropy_at_298_K_J_per_mol_K": 161, "ωB97M-V_Gibbs_energy_at_1_bar_kJ_per_mol": {"298 K": 215, "500 K": 179, "700 K": 144}, "D3(BJ)_dispersion's_part_of_PBE0's_value_kJ_per_mol": 8.8}, "barrier": {"path": "One step, in the reactant's spin, in which a hydrogen moves from the ligand's β carbon to the centre, through a four-membered ring. No other mechanism was searched, and one may be faster.", "search": "It's the lowest found in 16 tries with the learned potential OrbMol-v2, refined in PBE0-D3(BJ). It was followed downhill to both sides in PBE0-D3(BJ) too.", "check_against_measurements": "This reaction counts as unchecked, as the check had too few cases like it. A check on 9 measured activation energies (of β-hydride elimination from alkyls of B, Al and Ga, and of the decay of SiH4, Si2H6 and GeH4) missed its marks, as only 5 gave a saddle in PBE0. With ωB97M-V added for such saddles, 9 of the same cases give one, and ωB97M-V is off by a mean of 10 kJ/mol (6.3%), and most on Si2H6, whose saddle lies under its products. Its changes between like molecules are 83% off, and too few are clear for a verdict.", "notes": ["In enthalpy the saddle lies below the separate products, so parting those takes more than this barrier."], "from_the_separate_reactants_to_the_saddle_without_tunnelling": {"enthalpy_at_298_K_kJ_per_mol": {"ωB97M-V": 209.1, "PBE0-D3(BJ)": 217.5, "r²SCAN-D4": 213.5, "ωB97M(2)": 215.2, "CCSD(T)": 224.2}, "agreement": "The 5 values agree on its sign. They span 15 kJ/mol, or 7% of ωB97M-V's.", "its_parts_kJ_per_mol": {"ωB97M-V electronic energy": 226.9, "spin–orbit shift": 0.0, "PBE0-D3(BJ) zero-point energy": -17.0, "heating to 298 K": -0.8}, "PBE0-D3(BJ)_entropy_at_298_K_J_per_mol_K": -3, "ωB97M-V_Gibbs_energy_at_1_bar_kJ_per_mol": {"298 K": 210, "500 K": 209, "700 K": 209}, "D3(BJ)_dispersion's_part_of_PBE0's_value_kJ_per_mol": -2.0}, "saddle_in_PBE0-D3(BJ)": {"imaginary_wavenumber_cm⁻¹": 102, "breaking": [{"bond": "C–H", "length_Å": 2.306, "order": 0.07}, {"bond": "Hf–O", "length_Å": 2.233, "order": 0.36}], "forming": [{"bond": "Hf–H", "length_Å": 1.857, "order": 0.74}], "moving_hydrogen's_intrinsic_charge_e": -0.32, "centre's_intrinsic_charge_e": 1.21, "atoms_Å": "Hf 0.000 0.000 0.000; Cl -0.950 -0.519 -2.068; Cl 2.312 -0.003 0.332; Cl -0.471 2.271 0.130; C -0.284 -3.131 2.595; C -0.722 -2.516 1.329; O 0.057 -2.190 0.435; H 0.799 -3.151 2.678; H -0.730 -2.576 3.425; H -0.695 -4.145 2.648; H -1.805 -2.426 1.167; H -1.072 -0.243 1.496"}}, "rates": {"method": "Transition-state theory for this one path, with no tunnelling or recrossing. It's capped where the step or its reverse would outrun the collisions of hard spheres 5 Å across. It's the forward rate alone, in the high-pressure limit, so a small molecule at a reactor's pressure can be far slower, and a surface far faster. The rates aren't checked against measurements, and an error of 10 kJ/mol changes one 8-fold at 300 °C. The methods share their entropies, whose error can be tenfold too, and isn't in the spread.", "200 °C": {"log10_of_the_rate_per_s": {"ωB97M-V": -10.5, "PBE0-D3(BJ)": -11.4, "r²SCAN-D4": -11.5, "ωB97M(2)": -11.4, "CCSD(T)": -12.2}, "spread_across_methods_in_powers_of_ten": 1.6, "in_ωB97M-V": {"set_by": "the products' parting", "ΔH_kJ_per_mol": 262, "log10_of_the_prefactor_of_exp(−ΔH/RT)_per_s": 18.4}}, "300 °C": {"log10_of_the_rate_per_s": {"ωB97M-V": -6.0, "PBE0-D3(BJ)": -6.8, "r²SCAN-D4": -6.4, "ωB97M(2)": -6.5, "CCSD(T)": -7.4}, "spread_across_methods_in_powers_of_ten": 1.4, "in_ωB97M-V": {"set_by": "the saddle", "ΔH_kJ_per_mol": 209, "log10_of_the_prefactor_of_exp(−ΔH/RT)_per_s": 13.1}}, "400 °C": {"log10_of_the_rate_per_s": {"ωB97M-V": -3.1, "PBE0-D3(BJ)": -3.7, "r²SCAN-D4": -3.4, "ωB97M(2)": -3.5, "CCSD(T)": -4.2}, "spread_across_methods_in_powers_of_ten": 1.2, "in_ωB97M-V": {"set_by": "the saddle", "ΔH_kJ_per_mol": 209, "log10_of_the_prefactor_of_exp(−ΔH/RT)_per_s": 13.2}}}, "species": [{"species": "HfCl3(OEt)", "name": "trichloro(ethoxo)hafnium", "formula": "C2H5Cl3HfO", "spin": "singlet", "starts_relaxed": {"by the learned potential": 24, "by DFT, until clearly higher": 2}, "in_PBE0-D3(BJ)": {"bonds_to_the_centre": [{"ligand": "Cl", "count": 3, "distances_Å": {"Hf–Cl": 2.327}, "bond_order": 1.0, "relaxed_force_constant_N_per_m": 243, "ligand's_intrinsic_charge_e": -0.36}, {"ligand": "OEt", "count": 1, "distances_Å": {"Hf–O": 1.858}, "bond_order": 1.17, "relaxed_force_constant_N_per_m": 501, "ligand's_intrinsic_charge_e": -0.24}], "angles_degrees": {"Cl–Hf–Cl": [111], "Cl–Hf–O": [108]}, "centre's_charge_e": {"intrinsic": 1.32, "Bader": 2.49}, "dipole_moment_D": 3.49, "highest_filled_level_eV": -9.0, "orbital_gap_eV": 7.76, "zero_point_energy_kJ_per_mol": 193.7, "entropy_at_298_K_J_per_mol_K": 451, "strongest_harmonic_infrared_bands_[cm⁻¹,km/mol]": [[382, 154], [394, 41], [1205, 556], [3046, 46], [3139, 42]], "atoms_Å": "Hf 0.000 0.000 0.000; Cl 2.154 0.749 0.462; Cl -1.302 1.731 -0.849; Cl 0.057 -1.786 -1.491; C -2.723 -0.204 2.936; C -1.429 -0.962 2.769; O -0.772 -0.584 1.586; H -3.216 -0.508 3.861; H -2.540 0.871 2.981; H -3.399 -0.404 2.104; H -1.609 -2.039 2.726; H -0.752 -0.770 3.607"}}, {"species": "HfHCl3", "name": "trichlorohydridohafnium", "formula": "HCl3Hf", "spin": "singlet", "starts_relaxed": {"by the learned potential": 16, "by DFT, until clearly higher": 3}, "in_PBE0-D3(BJ)": {"bonds_to_the_centre": [{"ligand": "H", "count": 1, "distances_Å": {"Hf–H": 1.811}, "bond_order": 0.86, "relaxed_force_constant_N_per_m": 187, "ligand's_intrinsic_charge_e": -0.29}, {"ligand": "Cl", "count": 3, "distances_Å": {"Hf–Cl": 2.302}, "bond_order": 1.09, "relaxed_force_constant_N_per_m": 259, "ligand's_intrinsic_charge_e": -0.31}], "angles_degrees": {"Cl–Hf–Cl": [113], "Cl–Hf–H": [105]}, "centre's_charge_e": {"intrinsic": 1.22, "Bader": 2.36}, "dipole_moment_D": 0.23, "highest_filled_level_eV": -9.23, "orbital_gap_eV": 7.09, "zero_point_energy_kJ_per_mol": 25.6, "entropy_at_298_K_J_per_mol_K": 350, "strongest_harmonic_infrared_bands_[cm⁻¹,km/mol]": [[384, 103], [529, 183], [1800, 208]], "atoms_Å": "Hf 0.000 0.000 0.000; H 1.319 -0.988 -0.750; Cl 0.841 2.140 0.123; Cl -0.373 -0.956 2.061; Cl -1.790 -0.197 -1.434"}}, {"species": "MeCHO", "name": "acetaldehyde", "formula": "C2H4O", "smiles": "CC=O", "spin": "singlet"}], "run_times": ["search over shapes, conformers and spins, with the learned potential OrbMol-v2, 3 runs (5 to 12 atoms): 17 to 68 s each on 4 vCPUs (AMD EPYC).", "PBE0-D3(BJ) relaxations and vibrations, in the DFT code (12 atoms): 378 s on 8 vCPUs (AMD EPYC).", "single points in four functionals, with PBE0's charges and bond orders, in the DFT code, 2 runs (12 atoms): 106 to 133 s each on 8 vCPUs (AMD EPYC).", "PBE0-D3(BJ) relaxations and vibrations, in the DFT code, 2 runs (5 to 7 atoms): 23 to 387 s each on 4 vCPUs (AMD EPYC).", "single points in four functionals, with PBE0's charges and bond orders, in the DFT code, 2 runs (5 to 7 atoms): 18 to 98 s each on 4 vCPUs (AMD EPYC).", "PBE0 single points without and with spin–orbit coupling, in the DFT code, 4 runs (5 to 12 atoms): 4 to 23 s each on 4 vCPUs (AMD EPYC).", "CCSD(T) in a triple-zeta basis, and MP2 in a quadruple-zeta one, in the DFT code, 3 runs (5 to 12 atoms): 28 to 280 s each on 16 vCPUs (AMD EPYC).", "CCSD(T) in a triple-zeta basis, and MP2 in a quadruple-zeta one, in the DFT code (7 atoms): 10 s on 4 vCPUs (AMD EPYC).", "search for the saddle point, with the learned potential OrbMol-v2 (12 atoms): 139 s on 4 vCPUs (AMD EPYC).", "PBE0-D3(BJ) saddle search and vibrations, in the DFT code (12 atoms): 976 s on 8 vCPUs (AMD EPYC)."]}